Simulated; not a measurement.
{"formula": "Y2ZnS4", "space_group": "Pnma", "property": "point defect", "of": {"defect": "interstitial S"}, "method": {"name": "HSE06 supercell at one k-point, with the atoms held where r²SCAN left them after a search in PBEsol, and corrected for its size", "program": "VASP 6.6.1, with our DFT code for the band gap and the permittivities, and pydefect 0.10.1 for the correction", "known_error": "This sort of defect wasn't checked systematically, but donors' levels deeper than 0.1 eV were 0.3 eV from measured ones on average, and anion vacancies' 0.5 eV."}, "notes": ["Charges from +4 to −2 were calculated, in a supercell of 56 atoms whose images lie 10.1 Å apart. There, at one mean-value k-point, away from Γ, VASP relaxed 23 defect structures with PBEsol, and then, with r²SCAN, the best at each charge that the defect held. A relaxation stops, often at its first step in the second functional, once it is predicted to gain under 4 meV more in the first or 8 meV in the second, and that gain is counted. One that runs out of steps may have up to 50 meV left. The size correction (after Kumagai and Oba) uses a static permittivity of 11.8 to 14.0 by axis.", "Only its likeliest places were calculated, so a lower one may have been missed. Only the nearest neighbours are listed, so longer bonds may be left out.", "The remaining notes are on the crystal's structure and ground state.", "The gap in r²SCAN is typically 20 to 30% too narrow, by our tests."], "caution": "Some of these results are doubtful; see the notes after them.", "values": {"host_band_gap_eV": 3.38, "stable_charges": [4, 2, 0, -2], "further_charges_may_be_stable": true, "transition_levels": [{"charges": "+4/+2", "above_valence_band_eV": 0.26, "below_conduction_band_eV": 3.12}, {"charges": "+2/0", "above_valence_band_eV": 0.51, "below_conduction_band_eV": 2.87}, {"charges": "0/-2", "above_valence_band_eV": 2.28, "below_conduction_band_eV": 1.11}]}, "structure": {"cell": {"a": 13.518, "b": 7.892, "c": 6.306}, "sites": [["Y", "4a", 0, 0, 0], ["Y", "4c", 0.2336, 0.25, 0.4947], ["Zn", "4c", 0.4081, 0.25, 0.912], ["S", "4c", 0.0687, 0.25, 0.7414], ["S", "4c", 0.4096, 0.25, 0.2738], ["S", "8d", 0.1679, 0.5158, 0.2463]], "relaxed_in": "r²SCAN", "starting_structure": "a calculated one from the Materials Project"}, "ground_state": {"method": "r²SCAN", "program": "our DFT code", "energy_above_hull_meV_per_atom": 17, "magnetic_order": "none"}, "notes_on_the_results": {"notes": ["VASP then ran HSE06 on eight of the defect's structures and on the perfect cell, with the atoms held. Those are the states that were stable in r²SCAN or might become so, and the hybrid hasn't tested any other charge. The valence-band top is the perfect cell's highest level, moved by r²SCAN's step from its k-point to the true top, and the gap of 3.4 eV is HSE06's by our DFT code.", "As the Fermi level rises through the gap, the defect's charge goes from +4 to +2, then 0, then −2. (+4/+2) lies 0.26 eV above the valence-band top and 3.12 eV below the conduction-band bottom. It takes more than one electron at once (negative U), and there the charge +3 lies 0.15 eV higher. (+2/0) lies 0.51 eV above the valence-band top and 2.87 eV below the conduction-band bottom. It takes more than one electron at once (negative U), and there the charge +1 lies 0.19 eV higher. (0/−2) lies 2.28 eV above the valence-band top and 1.11 eV below the conduction-band bottom. It takes more than one electron at once (negative U), and there the charge −1 lies 0.52 eV higher.", "Counting from the valence-band top, the study from r²SCAN's energies, in the same gap, has (+4/+2) at 0.21 eV; (+2/0) at 0.47 eV; (0/−2) at 2.17 eV.", "At a charge of −2, it has 4 Y at 2.72 to 2.90 Å, 3 S at 2.89 to 3.02 Å and 1 Zn at 3.29 Å. At a charge of 0, it has 1 S at 2.09 Å and 1 Zn at 2.40 Å, and one S atom has moved 1.2 Å away from it. At a charge of +2, it has 2 S at 2.10 Å, and 2 Zn atoms have moved 0.7 Å off their sites. At a charge of +4, it has 3 S at 2.11 Å, and 3 Zn atoms have moved 0.7 Å off their sites.", "That near the valence-band top, and at so high a charge, (+4/+2) may not lie in the gap at all, given the error of the correction for the cell's size. The search stops at a charge of +4, though the defect has more electrons to lose. So a level may be missing where the Fermi level is low.", "HSE06 often makes so wide a gap too narrow, by a few tenths of an eV or, in the widest, by over 2 eV, so levels may lie further from one edge or both than is given, and one just inside the true gap may be missed.", "The remaining notes are on the crystal's structure and ground state.", "Learned potentials relaxed some other structures of this formula and put them higher, and DFT didn't calculate them, so one may still be lower."]}, "run_times": {"this_property": ["Our DFT code, r²SCAN single point (28 atoms, 18 k-points): 12 s on 4 vCPUs (AMD EPYC 9R45).", "Our DFT code, HSE06 single point (28 atoms, 18 k-points): 1.9 min on 32 vCPUs (AMD EPYC).", "Our DFT code, r²SCAN single point with band energies (28 atoms, 32 k-points, bands at 4 k-points): 35 s on 4 vCPUs (Intel Xeon 6975P-C).", "Our DFT code, r²SCAN DFPT Γ-point phonons, permittivity and Born charges with their ground state (28 atoms, 24 k-points, further k-points of its own for the field's response): 6.5 min on 16 vCPUs (AMD EPYC).", "pydefect, finite-size charge corrections, 40 runs: 2 to 3 s each on 4 vCPUs, summing to 91 s.", "Its runs, timed or not, include those on the perfect crystal, and the semilocal search for the defect's structures."]}}